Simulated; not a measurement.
{"formula": "Cs2Na3H5", "space_group": "C2/m", "property": "band gap", "method": {"name": "HSE06, without phonons or spin–orbit coupling, but for the values that name the coupling", "program": "dft", "known_error": "In our tests on crystals other than halides to which it gave 4 to 6 eV, HSE06 missed 14 measured band gaps by 0.4 eV on average, nearly always too narrow, and 28 edges of absorption by as much, either way."}, "notes": ["HSE06's band edges were sought on its k-mesh, at points where the ground state's bands lie at or near their edges, and where its own levels pointed to a narrower gap. So a place that symmetry doesn't fix is usually taken from those bands, and is only rough.", "Coordinates of k are in the reciprocal axes of the conventional cell."], "structure": {"cell": {"a": 13.589, "b": 3.945, "c": 9.084, "beta": 117.83}, "sites": [["Cs", "4i", 0.1859, 0, 0.7461], ["Na", "2a", 0, 0, 0], ["Na", "4i", 0.4323, 0, 0.6797], ["H", "2d", 0, 0.5, 0.5], ["H", "4i", 0.1388, 0, 0.2983], ["H", "4i", 0.4105, 0, 0.0732]], "relaxed_in": "r²SCAN", "starting_structure": "a calculated one from the Alexandria database"}, "values": {"band_gap_eV": 4.16, "gap_type": "direct", "valence_top_at": "near k = (1, 0.41, −0.5)", "conduction_bottom_at": "near k = (1, 0.41, −0.5)", "least_direct_gap_eV": 4.16, "band_gap_with_spin_orbit_eV": 4.16}, "ground_state": {"method": "r²SCAN", "program": "dft", "energy_above_hull_meV_per_atom": 32, "band_gap_eV": 3.62, "magnetic_order": "none"}, "notes_on_the_results": {"notes": ["Spin–orbit coupling doesn't change the gap in r²SCAN on this structure, and so is taken not to change HSE06's."]}, "run_times": {"this_property": ["HSE06 single point with band energies (10 atoms, 24 k-points, bands at 6 k-points): 5 s on 16 vCPUs (AMD EPYC).", "r²SCAN+SOC single point with band energies (10 atoms, 48 k-points, with a search for the band edges over many further k-points): 12 s on 16 vCPUs (Intel Xeon).", "Together these used 4.5 vCPU-minutes.", "Of these, the runs added for a study of the band edges with spin–orbit coupling (methods run: r²SCAN+SOC) used 3.2 vCPU-minutes.", "A calculation may also rest on runs that weren't added for it."]}}